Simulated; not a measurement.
{"formula": "SnGeS2", "space_group": "Pmm2", "property": "Bader charges", "method": {"name": "r²SCAN, with Bader's analysis of the density", "program": "our DFT code", "known_error": "In our tests on over 100 crystals, our DFT code's and VASP's mean charges of an element differed by 0.01 e in the median, and by about 0.3 e at most, in perchlorates, where our DFT code's match a calculation with all the electrons."}, "notes": ["Sites are numbered by element in the order of the structure's list, and are given only where an element's atoms differ by 0.05 e or more.", "A Bader charge is not an oxidation state: in a salt it's usually smaller, and in an alloy it also counts how the atoms share the space.", "Our own script averages the atoms' charges, and gives any maximum of the density on a bond between two like atoms of a non-metal or metalloid to those atoms.", "Electrons between the atoms, as in an electride, count as an atom's unless the density has a maximum there.", "The values leave out spin–orbit coupling."], "values": {"mean_charges_e": {"Sn": 1.07, "Ge": 0.84, "S": -0.95}, "charges_of_unlike_sites_e": {"S1": -0.92, "S2": -0.98}, "mean_basin_volumes_Å3": {"Sn": 21.7, "Ge": 19.4, "S": 25.9}}, "structure": {"cell": {"a": 3.832, "b": 5.663, "c": 4.286}, "sites": [["Sn", "1a", 0, 0, 0], ["Ge", "1d", 0.5, 0.5, 0.4846], ["S", "1b", 0, 0.5, 0.116], ["S", "1c", 0.5, 0, 0.5549]], "relaxed_in": "r²SCAN", "starting_structure": "a calculated one from the Alexandria database"}, "ground_state": {"method": "r²SCAN", "program": "our DFT code", "energy_above_hull_meV_per_atom": 141, "magnetic_order": "none"}, "notes_on_the_results": {"notes": ["The remaining notes are on the crystal's structure and ground state.", "Started from a learned potential's guess instead, DFT relaxes the crystal into another form, with space group Pmm2 and 26.66 Å³ per atom, which is 23 meV per atom lower.", "Another structure of this formula, one from OQMD in space group Pmc2_1, lies 105 meV per atom below the crystal."]}, "run_times": {"this_property": ["Our DFT code, r²SCAN single point with Bader charges (4 atoms, 2,288 k-points): 44 s on 4 vCPUs (Intel Xeon)."]}}